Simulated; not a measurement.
{"formula": "BaRu2P2", "space_group": "I4/mmm", "property": "electric field gradients and quadrupole couplings", "method": {"name": "r²SCAN", "program": "dft", "known_error": "In our tests on 74 crystals, 83 quadrupole couplings of various elements lay typically 10% from the measured ones, and within 25% four times in five, though small ones can be far off."}, "notes": ["The gradients are for atoms at rest. Vzz is the tensor's principal value of largest size. A coupling is the size of eQVzz/h, for the isotope's tabulated quadrupole moment Q (Stone, IAEA, INDC(NDS)-0833, 2021)."], "caution": "Some of these results are doubtful; see the notes after them.", "values": {"sites": {"Ba": {"Vzz_1e21_V_per_m2": -12.1, "asymmetry": 0.0, "Vzz_axis": "along c", "isotope": "137Ba", "quadrupole_coupling_size_MHz": 68.9, "highest_NQR_line_MHz": 34.5}, "Ru": {"Vzz_1e21_V_per_m2": 5.84, "asymmetry": 0.0, "isotope": "101Ru", "quadrupole_coupling_size_MHz": 64.9, "highest_NQR_line_MHz": 19.5}, "P": {"Vzz_1e21_V_per_m2": -1.32, "asymmetry": 0.0}}}, "structure": {"cell": {"a": 4.035, "c": 12.238}, "sites": [["Ba", "2a", 0, 0, 0], ["Ru", "4d", 0, 0.5, 0.25], ["P", "4e", 0, 0, 0.3423]], "relaxed_in": "r²SCAN", "starting_structure": "a calculated one from the Materials Project"}, "ground_state": {"method": "r²SCAN", "program": "dft", "energy_above_hull_meV_per_atom": 0, "magnetic_order": "none"}, "notes_on_the_results": {"notes": ["At Ru and P, a coarser mesh of k-points may change the gradient by up to a quarter, or by 0.04 × 10²¹ V/m² where it is small."]}, "run_times": {"this_property": ["r²SCAN single point with electric field gradients, 2 runs (5 atoms): 10 s (1,944 k-points) and 17 s (4,000 k-points) on 4 vCPUs (AMD EPYC)."]}}